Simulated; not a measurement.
{"title": "On LaF₃(0001), one La atom takes 3 NMe₂ in exchange for the surface's halide", "sort": "ligand exchange", "process": "A model of a step in thermal atomic layer etching. Materials and reagents are varied systematically, so this pair needn't be a known or workable etch.", "surface": "LaF₃(0001). The reacting atom is one of the top La atoms, chosen for its low coordination. It starts with 9 F as neighbours, of which no F is terminal.", "notation": "Each energy is that of its equation's right side less the left, so it's negative where energy is released. What isn't in square brackets is a gas. NMe₂ is dimethylamide.", "series": [{"series": "On fluorides and fluorinated surfaces, a metal atom takes 3 NMe₂ in exchange for the surface's halide", "what_changes": "the surface", "here": "LaF₃(0001)"}, {"series": "On LaF₃(0001), one La atom takes 3 of an anionic ligand in exchange for the surface's halide", "what_changes": "the ligand", "here": "NMe₂"}, {"series": "On LaF₃(0001), one La atom takes one NMe₂ after another", "what_changes": "their number", "here": 3}, {"series": "On fluorides and fluorinated surfaces, a metal atom takes as many NMe₂ as its valence", "what_changes": "the surface", "here": "LaF₃(0001)"}], "method": {"slab": "The slab was cut from the crystal, at r²SCAN+rVV10's lattice, as a stoichiometric and nonpolar one whose ending the learned potential PET-MAD chose. Both its sides were relaxed in r²SCAN+rVV10 before its lowest atoms were held. For this record DFT relaxed all but the 24 held atoms of the slab's 108 (La₂₇F₈₁), in a periodic cell of 12.39 by 12.39 Å at 60° (1.33 nm²) that is 30 Å high.", "dft": "Plane-wave PAW DFT in our DFT code, with a cutoff of 570 eV (around which the plane waves fade out), the Γ point alone, Gaussian smearing of 0.02 eV and a dipole correction. Each gas is one molecule in a box, at the same cutoff. Structures were converged on r²SCAN+rVV10's own forces, to 0.03 eV/Å unless a doubt says otherwise, by our optimiser, in which a learned potential only chooses the next point. Each energy is then a single point with a search for lower electronic states, magnetic ones included. The values in HSE06-D3(BJ), rev-vdW-DF2, RPBE and ωB97M-V are such single points on r²SCAN+rVV10's structures, and not those methods' own minima or saddles. RPBE has no dispersion term, so can put a state that dispersion binds, as it does a large adsorbed molecule, far too high.", "search": "Each changed surface was searched with the potential PET-MAD-S 1.6, learned from r²SCAN without spin, with D3(BJ) added, in 432 to 480 relaxations from random starts, short hot dynamics, ligands placed anew and hops of anions. Only forms in which every ligand is whole and bonded to the reacting atom, and no other metal atom has moved by over 1.6 Å, were counted. Those counts include a deeper search, from new starts and with more moves of anions, for the surface with 2 NMe₂ on its La atom and 2 F fewer, the surface with 3 NMe₂ on its La atom and 3 F fewer and the surface without its La atom and 3 F. The vacancy was also searched without the limit on moves, which gained 0.1 eV at most. Molecules' shapes and spins were searched with the learned potential OrbMol-v2. DFT relaxed the lowest one or few of each, and its own lowest is given. A lower form may exist.", "crystal": "The bulk crystal is LaF₃ in the space group P-3c1, relaxed in r²SCAN+rVV10, with a 4×4×3 mesh of k-points."}, "known_errors": ["This sort missed our check against the temperatures at which chlorosilanes and TiCl₄ begin to etch fluoride powders, which tests only an order. Over 17 cases, the energy of an atom's whole removal from one flat face in r²SCAN+rVV10 put 28 of 38 like pairs (74%) in the measured order, where the mark was 75% and chance gives 50%. Those cases rest on seven slabs, and no other ligand or sort of surface was tested.", "A search with twice the effort and another seed led DFT to a form of one of the changed surfaces over 0.1 eV lower in 11 of 46 repeated cases (by up to 1.33 eV). Those repeats were made without any deeper search. On halides, slabs with 1.5 to 2.1 times the atoms changed 12 cases' energies by 0.076 eV on average (2.1% of their mean size), and by at most 0.22. VASP, on the same structures and where it found the same total moments, changed 26 cases' energies by 0.035 eV on average (1.3% of their mean size), and by at most 0.18. A finer k-mesh changed 24 cases' energies by 0.007 eV on average (0.2% of their mean size), and by at most 0.08.", "With two or more ligands on the atom, one search alone can miss a far lower form. ", "Molecules and crystals passed our check of the changes between like cases, against measured or tabulated enthalpies, which include the vibrations that these energies lack. r²SCAN+rVV10's mean errors, with their shares of the enthalpies' mean size, were 0.17 eV (5%) for 19 sublimations of halides, 0.10 eV (9%) for 13 gaseous dimers and adducts, 0.31 eV (33%) for 9 gas reactions that each exchange two to four F for Cl (half of it from InF₃ alone) and 0.33 eV (35%) for 4 reactions that form gaseous acetylacetonates. In the first two groups its values mostly lie above the enthalpies. On r²SCAN+rVV10's structures the four shares were 4, 8, 50 and 52% in HSE06-D3(BJ); 11, 10, 39 and 46% in rev-vdW-DF2; 43, 42, 41 and 53% in RPBE; 4, 5, 35 and 24% in ωB97M-V.", "Energies are electronic ones, extrapolated to no smearing, with no zero-point, thermal or entropy terms and no spin–orbit coupling. They hold for this slab and coverage, and the slab's size wasn't varied for this case.", "These are differences between minima. No barrier was calculated, nor any decomposition of the ligands, and each gas is the one written molecule, though some would condense or form larger ones."], "values": [{"quantity": "energy to take up the last ligand from its acid", "definition": "[the surface with 2 NMe₂ on its La atom and 2 F fewer] + HNMe₂ → [the surface with 3 NMe₂ on its La atom and 3 F fewer] + HF", "eV": {"r²SCAN+rVV10": 2.18, "HSE06-D3(BJ)": 2.06, "rev-vdW-DF2": 2.16, "RPBE": 2.91, "ωB97M-V": 2.16}, "agreement": "The 4 methods with dispersion agree on the sign, and span 0.12 eV, or 6% of r²SCAN+rVV10's value. RPBE, without dispersion, has the same sign as r²SCAN+rVV10."}, {"quantity": "energy for the atom to leave with its ligands", "definition": "[the surface with 3 NMe₂ on its La atom and 3 F fewer] → [the surface without its La atom and 3 F] + La(NMe₂)₃", "eV": {"r²SCAN+rVV10": 5.14, "HSE06-D3(BJ)": 4.88, "rev-vdW-DF2": 4.17, "RPBE": 0.31, "ωB97M-V": 5.47}, "agreement": "The 4 methods with dispersion agree on the sign, and span 1.30 eV, or 25% of r²SCAN+rVV10's value. RPBE, without dispersion, has the same sign as r²SCAN+rVV10."}, {"quantity": "energy for the atom to leave as its plain halide", "definition": "[the starting surface] → [the surface without its La atom and 3 F] + LaF₃", "eV": {"r²SCAN+rVV10": 6.3, "HSE06-D3(BJ)": 5.88, "rev-vdW-DF2": 5.32, "RPBE": 3.04, "ωB97M-V": 6.5}, "agreement": "The 4 methods with dispersion agree on the sign, and span 1.18 eV, or 19% of r²SCAN+rVV10's value. RPBE, without dispersion, has the same sign as r²SCAN+rVV10."}, {"quantity": "energy of the whole removal from this site", "definition": "[the starting surface] + 3 HNMe₂ → [the surface without its La atom and 3 F] + La(NMe₂)₃ + 3 HF", "eV": {"r²SCAN+rVV10": 10.87, "HSE06-D3(BJ)": 10.22, "rev-vdW-DF2": 9.77, "RPBE": 7.82, "ωB97M-V": 11.14}, "agreement": "The 4 methods with dispersion agree on the sign, and span 1.37 eV, or 13% of r²SCAN+rVV10's value. RPBE, without dispersion, has the same sign as r²SCAN+rVV10."}, {"quantity": "energy of the whole removal from the bulk crystal", "definition": "[one La atom's share of the bulk crystal] + 3 HNMe₂ → La(NMe₂)₃ + 3 HF", "eV": {"r²SCAN+rVV10": 9.14, "HSE06-D3(BJ)": 8.76, "rev-vdW-DF2": 8.38, "RPBE": 7.15, "ωB97M-V": 9.37}, "agreement": "The 4 methods with dispersion agree on the sign, and span 0.99 eV, or 11% of r²SCAN+rVV10's value. RPBE, without dispersion, has the same sign as r²SCAN+rVV10."}, {"quantity": "energy to take up the last ligand from another reagent", "definition": "[the surface with 2 NMe₂ on its La atom and 2 F fewer] + Ga(NMe₂)₃ → [the surface with 3 NMe₂ on its La atom and 3 F fewer] + GaF(NMe₂)₂", "eV": {"r²SCAN+rVV10": 1.44, "HSE06-D3(BJ)": 1.37, "rev-vdW-DF2": 1.46, "RPBE": 2.0, "ωB97M-V": 1.47}, "agreement": "The 4 methods with dispersion agree on the sign, and span 0.10 eV, or 7% of r²SCAN+rVV10's value. RPBE, without dispersion, has the same sign as r²SCAN+rVV10."}, {"quantity": "energy of the whole removal from this site by that reagent", "definition": "[the starting surface] + 3 Ga(NMe₂)₃ → [the surface without its La atom and 3 F] + La(NMe₂)₃ + 3 GaF(NMe₂)₂", "eV": {"r²SCAN+rVV10": 8.67, "HSE06-D3(BJ)": 8.17, "rev-vdW-DF2": 7.7, "RPBE": 5.08, "ωB97M-V": 9.05}, "agreement": "The 4 methods with dispersion agree on the sign, and span 1.35 eV, or 16% of r²SCAN+rVV10's value. RPBE, without dispersion, has the same sign as r²SCAN+rVV10."}], "notes": ["In the search for the surface with 2 NMe₂ on its La atom and 2 F fewer, the learned potential met a form 0.47 eV below its own lowest, in which a ligand broke up or bonded to another atom than a metal's, and which DFT didn't calculate. That form was passed over, so the state may be metastable.", "In the search for the surface with 3 NMe₂ on its La atom and 3 F fewer, the learned potential met a form 0.41 eV below its own lowest, in which a ligand was no longer bonded to the reacting atom, and which DFT didn't calculate. That form was passed over, so the state may be metastable."], "states": {"about": "All of these are r²SCAN+rVV10's, unless a key names another method. An atom's number is its place in the cell, and a bonded neighbour is any atom within about 1.3 times the sum of the covalent radii. A slab's gap and edges are those of the whole thin slab at its k-points, surface states and underside included, so they aren't the material's own. Where a molecule has no bound empty level, its LUMO is a state of its box. The dipole is the whole cell's, and is positive where its positive end is on top. Numbers differ from state to state. Positions are those of the reacting atom, its ligands and their bonded neighbours, or of the atoms around a vacancy, with the vacuum along +z.", "each": [{"state": "the starting surface", "formula": "La₂₇F₈₁", "bonded_neighbours_Å": {"La27": "9 F at 2.37 to 2.97"}, "bonds_that_tie_it_to_the_surface_Å": {"La27": [2.37, 2.41, 2.42, 2.43, 2.48, 2.49, 2.51, 2.59, 2.97]}, "bader_charges_e": {"La27": 2.39}, "gap_eV": {"r²SCAN+rVV10": 6.93, "HSE06-D3(BJ)": 9.03}, "band_edges_from_the_vacuum_eV": {"r²SCAN+rVV10": {"highest_filled": -8.97, "lowest_empty": -2.04}, "HSE06-D3(BJ)": {"highest_filled": -10.04, "lowest_empty": -1.01}}, "dipole_e_Å": 0.01, "positions_Å": "La27 4.07 2.27 14.47; F65 6.55 1.16 13.26; F75 4.26 2.13 12.07; F83 3.93 4.47 13.26; F84 1.91 1.52 13.26; F85 4.13 0.00 13.67; F86 2.06 3.58 15.10; F87 6.19 3.58 14.66; F98 5.65 0.96 15.67; F99 2.54 0.83 15.67"}, {"state": "the surface with 2 NMe₂ on its La atom and 2 F fewer", "formula": "La₂₇C₄H₁₂N₂F₇₉", "other_starts_relaxed_by_dft_lie_higher_by_eV": [0.05, 0.09, 0.23], "bonded_neighbours_Å": {"La27": "8 F at 2.45 to 2.98, N107 2.56, N116 2.84"}, "bonds_that_tie_it_to_the_surface_Å": {"La27": [2.45, 2.45, 2.48, 2.5, 2.54, 2.76, 2.84, 2.98]}, "ligands'_bonds_to_metal_atoms_Å": ["NMe₂: N107–La19 2.70, N107–La27 2.56", "NMe₂: N116–La14 2.58, N116–La27 2.84, C117–La14 2.82"], "rise_from_its_starting_place_Å": 0.17, "bader_charges_e": {"La27": 2.32, "N107": -1.2, "N116": -1.18, "sum over the ligands": -1.31}, "gap_eV": {"r²SCAN+rVV10": 3.34, "HSE06-D3(BJ)": 4.84}, "dipole_e_Å": 0.28}, {"state": "the surface with 3 NMe₂ on its La atom and 3 F fewer", "formula": "La₂₇C₆H₁₈N₃F₇₈", "other_starts_relaxed_by_dft_lie_higher_by_eV": [0.01, 0.01, 0.03], "bonded_neighbours_Å": {"La27": "F84 2.43, F85 2.48, F83 2.50, F95 2.58, F74 2.63, F96 3.07, N124 2.61, N115 2.67, N106 2.80"}, "bonds_that_tie_it_to_the_surface_Å": {"La27": [2.43, 2.48, 2.5, 2.58, 2.63, 3.07]}, "ligands'_bonds_to_metal_atoms_Å": ["NMe₂: N106–La14 2.60, N106–La27 2.80, C107–La14 2.81", "NMe₂: N115–La5 2.77, N115–La27 2.67, C116–La5 2.96, C117–La22 3.03", "NMe₂: N124–La19 2.73, N124–La27 2.61, C126–La19 2.94"], "rise_from_its_starting_place_Å": 0.36, "bader_charges_e": {"La27": 2.29, "N106": -1.18, "N115": -1.2, "N124": -1.2, "sum over the ligands": -2.0}, "gap_eV": {"r²SCAN+rVV10": 3.22, "HSE06-D3(BJ)": 4.75}, "band_edges_from_the_vacuum_eV": {"r²SCAN+rVV10": {"highest_filled": -4.87, "lowest_empty": -1.65}, "HSE06-D3(BJ)": {"highest_filled": -5.45, "lowest_empty": -0.7}}, "dipole_e_Å": 0.38, "positions_Å": "La5 2.10 5.73 14.43; La7 6.31 -1.40 14.43; La14 2.06 -0.98 14.40; La19 8.26 2.35 14.60; La22 6.30 6.15 14.45; La27 4.20 2.39 14.83; F74 4.19 1.90 12.25; F83 4.28 -0.06 14.35; F84 1.96 3.33 14.83; F85 6.22 3.73 14.30; F95 3.87 4.43 13.28; F96 6.56 1.02 13.41; N106 2.48 0.74 16.29; C107 2.76 -0.46 17.07; C108 1.45 1.44 17.05; H109 1.85 -1.08 17.24; H110 3.15 -0.25 18.07; H111 3.51 -1.12 16.60; H112 0.48 0.89 17.08; H113 1.28 2.45 16.67; H114 1.73 1.58 18.11; N115 3.87 4.62 16.26; C116 2.77 4.89 17.19; C117 5.06 5.03 16.98; H118 1.79 4.59 16.79; H119 2.70 5.95 17.48; H120 2.87 4.32 18.13; H121 5.97 4.65 16.50; H122 5.11 4.60 17.99; H123 5.15 6.13 17.12; N124 6.25 1.78 16.35; C125 5.94 0.49 16.94; C126 7.12 2.44 17.31; H127 5.55 0.58 17.97; H128 6.82 -0.18 17.03; H129 5.14 -0.03 16.40; H130 8.03 1.85 17.52; H131 6.64 2.60 18.28; H132 7.45 3.43 16.97"}, {"state": "HNMe₂", "formula": "C₂H₇N", "bonded_neighbours_Å": {"H1": "N2 1.01"}, "bader_charges_e": {"H1": 0.34, "N2": -1.03}}, {"state": "HF", "formula": "HF", "bonded_neighbours_Å": {"H1": "F2 0.92"}, "bader_charges_e": {"H1": 0.72, "F2": -0.72}}, {"state": "the surface without its La atom and 3 F", "formula": "La₂₆F₇₈", "other_starts_relaxed_by_dft_lie_higher_by_eV": [0.05, 0.15], "bonded_neighbours_Å": {"F82": "La15 2.37, La26 2.47, La14 2.67", "F73": "La25 2.37, La26 2.58, La24 2.66", "F81": "La5 2.45, La24 2.46, La22 2.61", "F94": "La7 2.43, La19 2.55, La25 2.61", "F84": "La19 2.33, La22 2.37", "F83": "La7 2.31, La14 2.42", "F95": "La14 2.32, La15 2.37", "La15": "8 F at 2.37 to 2.96"}, "gap_eV": {"r²SCAN+rVV10": 6.39, "HSE06-D3(BJ)": 8.53}, "dipole_e_Å": 0.2, "positions_Å": "La15 0.14 2.26 14.46; F73 4.30 2.24 11.92; F81 4.04 4.77 13.41; F82 2.01 1.29 13.35; F83 4.10 -0.75 15.29; F84 -5.83 3.83 15.07; F94 6.53 1.07 13.49; F95 1.17 0.60 15.81"}, {"state": "La(NMe₂)₃", "formula": "LaC₆H₁₈N₃", "bonded_neighbours_Å": {"La1": "N20 2.28, N2 2.28, N11 2.28, C3 3.11, C22 3.12, C12 3.12"}, "bader_charges_e": {"La1": 1.95, "N2": -1.24, "N11": -1.24, "N20": -1.24}, "homo_lumo_gap_eV": {"r²SCAN+rVV10": 2.98, "HSE06-D3(BJ)": 3.47}, "positions_Å": "La1 10.25 9.46 9.46; N2 11.41 10.84 8.06; C3 12.67 10.26 7.67; C4 11.23 12.15 7.47; H5 13.54 10.85 8.00; H6 12.76 10.13 6.58; H7 12.79 9.26 8.11; H8 11.24 12.12 6.37; H9 12.03 12.85 7.77; H10 10.28 12.59 7.78; N11 8.32 10.27 10.38; C12 7.75 11.33 9.58; C13 7.54 10.02 11.56; H14 7.70 12.29 10.11; H15 6.72 11.10 9.24; H16 8.35 11.50 8.67; H17 6.51 9.71 11.33; H18 7.46 10.92 12.20; H19 7.99 9.23 12.17; N20 11.45 7.97 10.69; C21 12.83 7.58 10.82; C22 10.61 7.25 11.62; H23 12.98 6.50 10.61; H24 13.22 7.75 11.84; H25 13.46 8.14 10.13; H26 10.88 7.43 12.68; H27 10.64 6.16 11.47; H28 9.56 7.55 11.51"}, {"state": "LaF₃", "formula": "LaF₃", "bonded_neighbours_Å": {"La1": "F2 2.10, F3 2.10, F4 2.10"}, "bader_charges_e": {"La1": 2.24, "F4": -0.75}}, {"state": "Ga(NMe₂)₃", "formula": "GaC₆H₁₈N₃", "bonded_neighbours_Å": {"Ga1": "N11 1.81, N20 1.81, N2 1.81"}, "bader_charges_e": {"Ga1": 1.65, "N20": -1.27}}, {"state": "GaF(NMe₂)₂", "formula": "GaC₄H₁₂N₂F", "bonded_neighbours_Å": {"Ga1": "F2 1.76, N3 1.79, N12 1.79"}, "bader_charges_e": {"Ga1": 1.75, "F2": -0.75, "N12": -1.28}}]}, "run_times": ["r²SCAN+rVV10 relaxation in our DFT code, with the learned potential PET-MAD choosing the steps, 15 runs (104 to 132 atoms): 36 to 352 s each on 16 vCPUs (AMD EPYC, Intel Xeon).", "r²SCAN+rVV10 single point in our DFT code, with a search for lower electronic states, 15 runs (104 to 132 atoms): 54 to 214 s each on 16 vCPUs (AMD EPYC, Intel Xeon).", "search for low forms with the learned potential PET-MAD and D3(BJ), 9 runs (104 to 132 atoms): 1,531 to 3,701 s each on 16 vCPUs (AMD EPYC, Intel Xeon).", "search for low forms with the learned potential PET-MAD and D3(BJ) (108 atoms): 1,878 s on 32 vCPUs (AMD EPYC).", "rev-vdW-DF2 single point in our DFT code, with a search for lower electronic states, 5 runs (104 to 132 atoms): 42 to 187 s each on 16 vCPUs (AMD EPYC, AMD EPYC 9755, Intel Xeon).", "RPBE single point in our DFT code, with a search for lower electronic states, 5 runs (104 to 132 atoms): 34 to 55 s each on 16 vCPUs (AMD EPYC).", "HSE06-D3(BJ) single point in our DFT code, with a search for lower electronic states, 2 runs (104 to 108 atoms): 15 to 16 s each on one H100.", "ωB97M-V single point in our DFT code, with a search for lower electronic states, 3 runs (104 to 108 atoms): 33 to 36 s each on one H200.", "HSE06-D3(BJ) single point in our DFT code, with a search for lower electronic states, 2 runs (124 to 132 atoms): 397 to 521 s each on 16 vCPUs (AMD EPYC, Intel Xeon).", "ωB97M-V single point in our DFT code, with a search for lower electronic states, 2 runs (124 to 132 atoms): 958 to 2,533 s each on 16 vCPUs (AMD EPYC, Intel Xeon).", "search for a molecule's low forms with the learned potential OrbMol-v2, 6 runs (2 to 28 atoms): 16 to 105 s each on 8 vCPUs (AMD EPYC, Intel Xeon).", "r²SCAN+rVV10 relaxation of a molecule in our DFT code, with the learned potential OrbMol-v2 choosing the steps, 6 runs (2 to 28 atoms): 12 to 82 s each on 16 vCPUs (AMD EPYC).", "r²SCAN+rVV10 single point of a molecule in our DFT code, with a search for lower electronic states, 3 runs (2 to 10 atoms): 30 to 39 s each on 8 vCPUs (AMD EPYC).", "rev-vdW-DF2 single point of a molecule in our DFT code, with a search for lower electronic states, 3 runs (2 to 10 atoms): 18 to 26 s each on 8 vCPUs (AMD EPYC).", "RPBE single point of a molecule in our DFT code, with a search for lower electronic states, 3 runs (2 to 10 atoms): 9 to 13 s each on 8 vCPUs (AMD EPYC).", "HSE06-D3(BJ) single point of a molecule in our DFT code, with a search for lower electronic states, 3 runs (2 to 10 atoms): 19 to 29 s each on 8 vCPUs (AMD EPYC).", "ωB97M-V single point of a molecule in our DFT code, with a search for lower electronic states, 3 runs (2 to 10 atoms): 66 to 84 s each on 8 vCPUs (AMD EPYC).", "r²SCAN+rVV10 single point of a molecule in our DFT code, with a search for lower electronic states, 3 runs (20 to 28 atoms): 36 to 115 s each on 16 vCPUs (AMD EPYC, Intel Xeon).", "rev-vdW-DF2 single point of a molecule in our DFT code, with a search for lower electronic states, 3 runs (20 to 28 atoms): 24 to 57 s each on 16 vCPUs (AMD EPYC, Intel Xeon).", "RPBE single point of a molecule in our DFT code, with a search for lower electronic states, 3 runs (20 to 28 atoms): 15 to 19 s each on 16 vCPUs (AMD EPYC).", "HSE06-D3(BJ) single point of a molecule in our DFT code, with a search for lower electronic states (28 atoms): 107 s on 16 vCPUs (Intel Xeon).", "ωB97M-V single point of a molecule in our DFT code, with a search for lower electronic states (28 atoms): 165 s on 16 vCPUs (AMD EPYC).", "HSE06-D3(BJ) single point in our DFT code, with a search for lower electronic states (104 atoms): 16 s on one H200.", "HSE06-D3(BJ) single point of a molecule in our DFT code, with a search for lower electronic states, 2 runs (20 to 28 atoms): 13 to 15 s each on one H200.", "ωB97M-V single point of a molecule in our DFT code, with a search for lower electronic states, 2 runs (20 to 28 atoms): 17 to 29 s each on one H200.", "r²SCAN+rVV10 single point of the bulk crystal in our DFT code, with a search for lower electronic states (24 atoms): 11 s on 16 vCPUs (AMD EPYC).", "rev-vdW-DF2 single point of the bulk crystal in our DFT code, with a search for lower electronic states (24 atoms): 9 s on 16 vCPUs (AMD EPYC).", "RPBE single point of the bulk crystal in our DFT code, with a search for lower electronic states (24 atoms): 9 s on 16 vCPUs (AMD EPYC).", "HSE06-D3(BJ) single point of the bulk crystal in our DFT code, with a search for lower electronic states (24 atoms): 364 s on 16 vCPUs (AMD EPYC).", "ωB97M-V single point of the bulk crystal in our DFT code, with a search for lower electronic states (24 atoms): 36 s on one H200."]}